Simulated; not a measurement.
{"formula": "Tc", "space_group": "P6_3/mmc", "property": "orbital make-up of the electronic states", "method": {"name": "r²SCAN, with Löwdin's projections of the states", "program": "our DFT code", "known_error": "In our tests on 61 crystals, our DFT code and VASP agreed within 0.05 eV on a centre and 1 point on a share nine times in ten, but another choice of orbitals often changes a share by 10 to 60% of itself, and typically moves a centre by 0.1 eV, or by 0.3 for an early metal's d and 0.7 for a metal's p."}, "notes": ["Our DFT code projects the states on free atoms' orbitals, made orthogonal by Löwdin's method, and our own script averages over energy, so counts and shares are approximate.", "A shell's centre is the mean energy of the middle 80% of its filled states, over all its element's atoms, and its marks are the means around their 10% and 90% points. Its count includes its share of the bonds, so a formally empty shell has one too.", "Energies are from the Fermi level, and states are counted down to −12 eV. A shell may have gaps between its marks, so its centre is a mean and needn't be a level. Weight in a distant band can pull a mark far out, and the centre too.", "Densities of states are of both spins, and are converged to about 5%, except beside narrow peaks and in dips. Those at the Fermi level are averaged over about 0.1 eV, so beside a steep edge they take in its tail.", "The rest of the states lies in shells that aren't named, such as most elements' outer s, or in no orbital, as between the atoms. Most metals' empty p shells aren't projected on, so their neighbours' counts and shares take in part of that weight."], "structure": {"cell": {"a": 2.736, "c": 4.38}, "sites": [["Tc", "2c", "1/3", "2/3", 0.25]], "relaxed_in": "r²SCAN", "starting_structure": "a measured one from the Crystallography Open Database"}, "values": {"filled_shells": {"Tc 4d": {"electrons_per_atom": 6.1, "centre_eV": -2.65, "lower_mark_eV": -5.0, "upper_mark_eV": -0.5}}, "states_at_the_fermi_level_per_eV_per_atom": 0.9, "mean_states_per_eV_per_atom_in_ranges_from_the_fermi_level": {"−1.5 to 0 eV": 1.35, "−0.3 to 0 eV": 1.06, "0 to 0.3 eV": 0.86, "0 to 1.5 eV": 0.76}, "shares_at_the_fermi_level_percent": {"Tc 4d": 89, "the rest": 11}, "states_at_the_fermi_level_per_eV_per_atom_of_its_element": {"Tc 4d": 0.8}}, "ground_state": {"method": "r²SCAN", "program": "our DFT code", "energy_above_hull_meV_per_atom": 0, "magnetic_order": "none"}, "notes_on_the_results": {"notes": ["Within 1.5 eV of the Fermi level the density of states, per eV and atom and averaged over about 0.1 eV, is highest (1.55) at −0.55 eV. It stays above half of that from −2.28 to +0.58 eV. Within 1.5 eV of the Fermi level it is lowest (0.68) at +1.40 eV."]}, "run_times": {"this_property": ["Our DFT code, r²SCAN single point with density of states (2 atoms, 1,800 k-points, 11,760-point k-mesh for the density of states): 7 s on 4 vCPUs (AMD EPYC)."]}}